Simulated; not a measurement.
{"formula": "Bi2FeGaO6", "space_group": "P2_1/c", "property": "band gap", "method": {"name": "HSE06, without phonons or spin–orbit coupling, but for the values that name the coupling", "program": "dft", "known_error": "In our tests on 44 magnetic insulators of 3d metals, HSE06 missed the measured gap, mostly an edge of absorption, by 0.7 eV on average, and was usually too wide."}, "notes": ["Whether the gap is direct is judged in the zone of the magnetic cell, which is twice as large as the crystal's primitive cell and folds its bands.", "Excitations within a partly filled d shell can absorb light far below this gap.", "That is with the moments along c, and is only an estimate, since a magnet's band edges may be other states in the two methods.", "The remaining notes are on the crystal's structure and ground state.", "r²SCAN+U can choose the wrong magnetic order, or give one to a crystal that really has none."], "caution": "The crystal's structure or ground state is in some doubt; see the notes after the results.", "structure": {"cell": {"a": 5.424, "b": 5.626, "c": 9.482, "beta": 124.83}, "sites": [["Bi", "4e", 0.2418, 0.0481, 0.7495], ["Fe", "2a", 0, 0, 0], ["Ga", "2d", 0.5, 0, 0.5], ["O", "4e", 0.1551, 0.1979, 0.4562], ["O", "4e", 0.2612, 0.7032, 0.4554], ["O", "4e", 0.3451, 0.0259, 0.2526]], "relaxed_in": "r²SCAN+U (U = 2.5 eV on Fe)", "starting_structure": "a calculated one from the Alexandria database"}, "values": {"band_gap_eV": 2.93, "gap_type": "indirect", "least_direct_gap_eV": 3.03, "band_gap_with_spin_orbit_eV": 2.81, "sizes_of_the_largest_moments_within_atomic_spheres_μB": {"Fe": 4.04, "O": 0.1}}, "ground_state": {"method": "r²SCAN+U", "program": "dft", "energy_above_hull_meV_per_atom": 57, "band_gap_eV": 2.15, "band_gap_with_spin_orbit_eV": 2.04, "magnetic_order": "antiferromagnetic"}, "notes_on_the_results": {"notes": ["The gap with spin–orbit coupling is HSE06's, less the 0.12 eV that the coupling takes from the gap in r²SCAN+U on this structure.", "The remaining notes are on the crystal's structure and ground state.", "Another structure of this formula, one from the Materials Project in space group P1, lies 35 meV per atom below the crystal.", "The ground state's band edges weren't searched for again with spin–orbit coupling, so its gap with that may be too wide."]}, "run_times": {"this_property": ["HSE06 single point with band energies (40 atoms, 16 k-points, bands at 3 k-points, spin-polarised): 70 s on 32 vCPUs (AMD EPYC)."]}}